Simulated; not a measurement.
{"formula": "TlPbAs3S6", "space_group": "Fdd2", "property": "Bader charges", "method": {"name": "r²SCAN, with Bader's analysis of the density", "program": "our DFT code", "known_error": "In our tests on over 100 crystals, our DFT code's and VASP's mean charges of an element differed by 0.01 e in the median, and by about 0.3 e at most, in perchlorates, where our DFT code's match a calculation with all the electrons."}, "notes": ["Sites are numbered by element in the order of the structure's list, and are given only where an element's atoms differ by 0.05 e or more.", "A Bader charge is not an oxidation state: in a salt it's usually smaller, and in an alloy it also counts how the atoms share the space.", "Our own script averages the atoms' charges, and gives any maximum of the density on a bond between two like atoms of a non-metal or metalloid to those atoms.", "The values leave out spin–orbit coupling.", "The remaining notes are on the crystal's structure and ground state.", "Without spin–orbit coupling, the gap in r²SCAN of a compound of Pb, Bi or Po can be far wider than the real one, as it is in PbTe and Bi₂Te₃.", "With spin–orbit coupling a gap in r²SCAN is usually too narrow, so it needn't be nearer the real one than the gap without."], "caution": "The crystal's structure or ground state is in some doubt; see the notes after the results.", "structure": {"cell": {"a": 15.639, "b": 48.373, "c": 5.969}, "sites": [["Tl", "16b", 0.0439, 0.2173, 0], ["Pb", "16b", 0.0215, 0.1224, 0.063], ["As", "16b", 0.0113, 0.0333, 0.1688], ["As", "16b", 0.0504, 0.1671, 0.5677], ["As", "16b", 0.0957, 0.0756, 0.6033], ["S", "16b", 0.0019, 0.4595, 0.041], ["S", "16b", 0.0307, 0.3706, 0.0077], ["S", "16b", 0.0445, 0.2974, 0.9732], ["S", "16b", 0.1051, 0.4955, 0.6641], ["S", "16b", 0.1095, 0.3316, 0.5018], ["S", "16b", 0.1166, 0.4181, 0.5122]], "relaxed_in": "r²SCAN", "starting_structure": "a measured one from the Crystallography Open Database"}, "values": {"mean_charges_e": {"Tl": 0.68, "Pb": 1.11, "As": 0.87, "S": -0.73}, "charges_of_unlike_sites_e": {"As1": 0.93, "As2": 0.8, "As3": 0.88, "S1": -0.64, "S2": -0.8, "S3": -0.67, "S4": -0.68, "S5": -0.81, "S6": -0.81}, "mean_basin_volumes_Å3": {"Tl": 31.5, "Pb": 24.5, "As": 19.7, "S": 27.9}}, "ground_state": {"method": "r²SCAN", "program": "our DFT code", "energy_above_hull_meV_per_atom": 0, "magnetic_order": "none"}, "notes_on_the_results": {"notes": ["The remaining notes are on the crystal's structure and ground state.", "Its volume ends 5% larger than in the measured structure from which it began, which is beyond the usual error.", "The ground state's band edges weren't searched for again with spin–orbit coupling, so its gap with that may be too wide."]}, "run_times": {"this_property": ["Our DFT code, r²SCAN single point with Bader charges (44 atoms, 60 k-points): 98 s on 16 vCPUs (AMD EPYC)."]}}